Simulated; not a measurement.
{"formula": "SbBr3", "space_group": "Pnma", "property": "effective masses", "method": {"name": "r²SCAN+rVV10 without spin–orbit coupling or phonons, as the bare bands' conductivity masses, averaged over each edge's carriers at 300 K", "program": "The DFT code and BoltzTraP2 26.3.1", "known_error": "We have no test on crystals of molecules, whose masses depend strongly on the functional, and whose real carriers often hop as small polarons."}, "notes": ["A carrier's mass is the harmonic mean over directions.", "The distance to the next band is the least at one k-point, among the states within 0.1 eV of the edge.", "Spin–orbit coupling on its heavy atoms can change the masses markedly.", "Spin–orbit coupling splits a degenerate valence top, and can make the holes' density-of-states mass lighter.", "Coordinates of k are in the reciprocal axes of the conventional cell.", "The remaining notes are on the crystal's structure and ground state.", "A real form can lie above another if it is made at high pressure or temperature. DFT can also misrank two forms, as r²SCAN puts rutile above anatase, and hcp Co above bcc.", "In a crystal of molecules, the gap in r²SCAN+rVV10 was typically 35 to 45% narrower than by G₀W₀ in our tests.", "With spin–orbit coupling a gap in r²SCAN+rVV10 is usually too narrow, so it needn't be nearer the real one than the gap without."], "values": {"electron_mass_mₑ": 1.0, "electron_masses_by_direction_mₑ": {"along b": 0.64, "along c": 1.2, "along a": 1.8}, "electron_density_of_states_mass_mₑ": 3.0, "effective_density_of_conduction_states_at_300_K_per_cm3": 1.3e+20, "conduction_bottom_at": "Γ", "distance_to_the_next_conduction_band_eV": 0.0, "hole_mass_mₑ": 1.8, "hole_masses_by_direction_mₑ": {"along c": 1.4, "along b": 1.5, "along a": 4.8}, "hole_density_of_states_mass_mₑ": 3.4, "effective_density_of_valence_states_at_300_K_per_cm3": 1.6e+20, "valence_top_at": "zone-boundary point k = (0, 0.5, 0)", "distance_to_the_next_valence_band_eV": 0.0}, "structure": {"cell": {"a": 8.123, "b": 9.77, "c": 6.698}, "sites": [["Sb", "4c", 0.0147, 0.25, 0.023], ["Br", "4c", 0.4328, 0.25, 0.8423], ["Br", "8d", 0.185, 0.5645, 0.8588]], "relaxed_in": "r²SCAN+rVV10", "starting_structure": "a measured one from the Crystallography Open Database"}, "ground_state": {"method": "r²SCAN+rVV10", "program": "dft", "energy_above_hull_meV_per_atom": 6, "magnetic_order": "none"}, "notes_on_the_results": {"notes": ["Two bands meet at the valence top, to within 5 meV.", "The remaining notes are on the crystal's structure and ground state.", "The crystal lies 6 meV per atom above another structure of this formula, one from our own calculations in space group P2_1/c."]}, "run_times": {"this_property": ["r²SCAN+rVV10 single point with band energies, 6 runs (16 atoms, 24 k-points): from 10 s (bands at 30 k-points) to 29 s (bands at 320 k-points) on 16 vCPUs (AMD EPYC), summing to 2.1 min.", "r²SCAN+rVV10 single point with band energies (16 atoms, 24 k-points, bands at 1 k-point): 15 s on 4 vCPUs (AMD EPYC).", "BoltzTraP2, band interpolation and Boltzmann transport (16 atoms, 14 bands, 548 irreducible k-points): 16 s on 4 vCPUs (AMD EPYC).", "Together these used 35 vCPU-minutes."]}}